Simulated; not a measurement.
{"formula": "CaScFe2Si2C", "space_group": "Cm", "property": "electric field gradients and quadrupole couplings", "method": {"name": "r²SCAN", "program": "dft", "known_error": "In our tests on 74 crystals, none a known magnet or with a U, 83 quadrupole couplings lay typically 10% from the measured ones, but small ones can be far off, and in four salts with nearly degenerate d orbitals Fe's Mössbauer splittings were mostly 1.6 to 3 times too large."}, "notes": ["The gradients are for atoms at rest. Vzz is the tensor's principal value of largest size. A coupling is the size of eQVzz/h, for the isotope's tabulated quadrupole moment Q (Stone, IAEA, INDC(NDS)-0833, 2021). A site's number counts its element's sites in the structure's order.", "The gradients are those of the magnetic state, whose order, uneven filling of the orbitals or slight distortion can give a site a gradient or an asymmetry that the structure's symmetry forbids. Where it makes a site's atoms differ, the largest is given. An NQR line leaves out the hyperfine field of that order, which would split it.", "The remaining notes are on the crystal's structure and ground state.", "r²SCAN puts the magnetic metals Cr, Fe and Co too low in energy beside many of their compounds, so one that has been made can seem unstable, most of all where that element is among its competing phases.", "r²SCAN can give a metal moments that are too large, or that the real one lacks, and can choose the wrong order."], "caution": "Some of these results are doubtful; see the notes after them.", "values": {"sites": {"Ca": {"Vzz_1e21_V_per_m2": -0.18, "asymmetry": 0.25, "isotope": "43Ca", "quadrupole_coupling_size_MHz": 0.179, "highest_NQR_line_MHz": 0.038}, "Sc": {"Vzz_1e21_V_per_m2": 1.23, "asymmetry": 0.86, "Vzz_axis": "at 53° to its shortest bond (to C)", "isotope": "45Sc", "quadrupole_coupling_size_MHz": 6.55, "highest_NQR_line_MHz": 1.29}, "Fe1": {"Vzz_1e21_V_per_m2": 2.67, "asymmetry": 0.48}, "Fe2": {"Vzz_1e21_V_per_m2": 2.15, "asymmetry": 0.8}, "Si1": {"Vzz_1e21_V_per_m2": 3.86, "asymmetry": 0.83}, "Si2": {"Vzz_1e21_V_per_m2": 3.44, "asymmetry": 0.89}, "C": {"Vzz_1e21_V_per_m2": -3.19, "asymmetry": 0.43}}}, "structure": {"cell": {"a": 10.347, "b": 3.887, "c": 6.688, "beta": 129.5}, "sites": [["Ca", "2a", 0, 0, 0], ["Sc", "2a", 0.1194, 0, 0.6628], ["Fe", "2a", 0.3663, 0, 0.5278], ["Fe", "2a", 0.7697, 0, 0.1415], ["Si", "2a", 0.4093, 0, 0.2362], ["Si", "2a", 0.7219, 0, 0.4367], ["C", "2a", 0.5731, 0, 0.8268]], "relaxed_in": "r²SCAN", "starting_structure": "a calculated one from the Open Quantum Materials Database"}, "ground_state": {"method": "r²SCAN", "program": "dft", "energy_above_hull_meV_per_atom": 61, "magnetic_order": "ferrimagnetic", "kind_of_order_is_decided_in_this_method": false}, "notes_on_the_results": {"notes": ["At Ca, Fe1, Fe2, Si1, Si2 and C, a coarser mesh of k-points may change the gradient by up to a quarter, or by 0.04 × 10²¹ V/m² where it is small.", "Where the asymmetry is near 1, Vzz's sign and axis say little."]}, "run_times": {"this_property": ["r²SCAN single point with electric field gradients, 2 runs (7 atoms, spin-polarised): 3.3 min (1,792 k-points) and 6.4 min (3,840 k-points) on 16 vCPUs (AMD EPYC)."]}}